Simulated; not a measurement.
{"formula": "HfTaRu2", "space_group": "P4/mmm", "property": "relaxed structure and formation energy", "method": {"name": "r²SCAN", "program": "our DFT code", "known_error": "On alloys and other crystals with few anions or none in our tests, it missed measured formation enthalpies by 0.05 eV per atom and volumes by 1.5% on average. Its competing phases and elements may have used any of our builds. Put on one zero, their energies agreed within 0.13 meV per atom in nine of ten, but about one magnetic run in fifty ended in another state."}, "notes": ["A learned potential took the relaxation's first steps, and DFT finished it. No distortion of lower symmetry was looked for, except any that an order of spins or orbitals brings, so the crystal may be unstable against one.", "The values with spin–orbit coupling rest on a further run, with no atom moved and the spins started along c. All the others leave it out. In our tests on six compounds, our DFT code and VASP differed by 0.01 eV per atom on average in the coupling's effect on the formation energy.", "The hull is built from a list of measured and predicted phases of these elements, in the same method. Most of those were relaxed by a learned potential and then loosely by DFT, which in a few left the potential's cell as it was.", "In our tests the cohesive energies of 22 transition metals missed by 0.4 eV per atom on average, and a compound carries its elements' errors in proportion.", "The states at the Fermi level are averaged over about 0.1 eV.", "The formation energy is relative to hcp Hf, bcc Ta and hcp Ru."], "caution": "Some of these results are doubtful; see the notes after them.", "structure": {"cell": {"a": 3.171, "c": 6.469}, "sites": [["Hf", "1a", 0, 0, 0], ["Ta", "1b", 0, 0, 0.5], ["Ru", "2h", 0.5, 0.5, 0.2574]], "relaxed_in": "r²SCAN", "before_relaxation": {"source": "a calculated one from the Alexandria database", "space_group": "P4/mmm", "cell": {"a": 3.159, "c": 6.614}, "sites": [["Hf", "1a", 0, 0, 0], ["Ta", "1b", 0, 0, 0.5], ["Ru", "2h", 0.5, 0.5, 0.2565]]}}, "values": {"formation_energy_eV_per_atom": -0.597, "energy_above_hull_meV_per_atom": 49, "cohesive_energy_eV_per_atom": 7.32, "band_gap_eV": 0.0, "states_at_fermi_level_per_eV_per_atom": 0.67, "unenhanced_sommerfeld_coefficient_mJ_per_K2_per_mol_of_atoms": 1.57, "density_g_per_cm3": 14.34, "volume_Å3_per_atom": 16.26, "magnetic_order": "ferromagnetic", "kind_of_order_is_decided_in_this_method": false, "net_moment_μB_per_formula_unit": 0.37, "formation_energy_with_spin_orbit_eV_per_atom": -0.608, "band_gap_with_spin_orbit_eV": 0.0, "states_at_fermi_level_with_spin_orbit_per_eV_per_atom": 0.67, "dimensions_of_bonding": 3, "is_polar": false, "nearest_neighbours_Å": {"Ta–Ru": 2.74, "Hf–Ru": 2.79}, "neighbours": {"Hf": "8 Ru at 2.79 Å, 4 Hf at 3.17 Å and 2 Ta at 3.23 Å", "Ta": "8 Ru at 2.74 Å, 4 Ta at 3.17 Å and 2 Hf at 3.23 Å", "Ru": "4 Ta at 2.74 Å, 4 Hf at 2.79 Å and 5 Ru (1 at 3.14 and 4 at 3.17 Å)"}, "lowest_mixture_of_other_formulas": [{"formula": "HfRu", "space_group": "Pm-3m", "share_of_atoms": 0.5, "formation_energy_eV_per_atom": -0.864, "structure_is_from": "the Materials Project"}, {"formula": "TaRu", "space_group": "P2/m", "share_of_atoms": 0.5, "formation_energy_eV_per_atom": -0.429, "structure_is_from": "our own calculations"}], "energy_above_that_mixture_meV_per_atom": 49}, "notes_on_the_results": {"notes": ["Another structure of this formula, one from the Materials Project in space group Fm-3m, lies 6 meV per atom above the crystal.", "The magnetic order is undecided, since the lowest states are too close to rank with confidence. DFT often gives a metal weak moments that the real one lacks, so this one's may not be real."]}, "run_times": {"relaxation_and_ground_state": ["The learned potential PET-MAD, first guess at the structure, which DFT may not use (4 atoms): 14 s on 4 vCPUs (AMD EPYC).", "Our DFT code, r²SCAN single point, 17 runs: from 6 s (4 atoms, 486 k-points, light settings) to 1.8 min (8 atoms, 256 k-points, spin-polarised, light settings) on 4 vCPUs (Intel Xeon), summing to 10 min.", "Our DFT code, r²SCAN relaxation, 3 runs (4 atoms): from 22 s to 24 s (both of those: 512 k-points, spin-polarised, 5 steps) on 4 vCPUs (Intel Xeon), summing to 68 s.", "Our DFT code, r²SCAN relaxation, 4 runs (4 atoms, 3,150 k-points): from 10 s (spin-polarised, 2 steps) to 48 s (spin-polarised, 7 steps) on 16 vCPUs, summing to 96 s.", "Our DFT code, r²SCAN single point with band energies (4 atoms, 3,150 k-points, bands at 306 k-points, spin-polarised): 18 s on 16 vCPUs (Intel Xeon).", "Our DFT code, r²SCAN single point with density of states (4 atoms, 2,250 k-points, spin-polarised): 37 s on 4 vCPUs (Intel Xeon).", "Our DFT code, r²SCAN+SOC single point with density of states (4 atoms, 2,250 k-points): 34 s on 16 vCPUs (Intel Xeon).", "Together these used 87 vCPU-minutes."]}}